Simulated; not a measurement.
{"material": "rutile TiO₂ with 2 Al for Ti and 1 O vacancy in 16 formula units, in the lowest arrangement found, as a (110) film clamped to the lattice of RuO₂", "wanted": "its permittivity, soft modes and gap, as a capacitor's dielectric", "series": ["rutile TiO₂ with 2 Al for Ti and 1 O vacancy in 16 formula units, in the lowest arrangement found, as a (110) film strained towards the lattice of RuO₂: the share of the misfit changes", "rutile TiO₂ with 2 Al for Ti and 1 O vacancy in 16 formula units, in the lowest arrangement found, as a (hkl) film clamped to the lattice of RuO₂: the film's plane changes", "rutile TiO₂ with 2 Al for Ti and 1 O vacancy in 16 formula units, in the lowest arrangement found, as a (110) film clamped to the lattice of an electrode: the electrode changes", "rutile TiO₂ with n times 2 Al for Ti and 1 O vacancy, in the lowest arrangement found, as a (110) film clamped to the lattice of RuO₂: the share changes"], "method": "Plane-wave PAW DFT in VASP 6.6.1 (a patched build, r10), at 0 K and without spin, in a neutral periodic cell, Ti₁₄Al₂O₃₁. It has a cutoff of 600 eV, mostly the GW potentials, a correction for Pulay stress, and 8 k-points, moved a quarter of a step off Γ. The learned potential PET-MAD relaxed all 44 distinct arrangements of the added and missing atoms, and the film keeps the stress-free cell's. It then searched for distortions from 33 shaken starts, and PBEsol relaxed its lowest 2 minima and went on from the lowest. The arrangements had two searches, of which the second and longer favoured symmetric ones, and replaced the first only if PBEsol put it 3 meV per formula unit lower. Each functional relaxed the atoms and the lattice itself, and went on downhill wherever a vibration at Γ was unstable, alone or with a strain, whose stiffness was taken from the learned potential. So only distortions with this cell's period were tried. The film is a bulk cell with no surfaces, which can stretch and shear out of its plane. Its strain is counted from the stress-free cell's lattice in the same functional, with the shear that its dopants' order gives it, and is positive in tension. The electrode gives only its lattice, which is relaxed in that functional without spin. The misfit is between the two crystals' lattices, each averaged to its ideal phase's symmetry. Force constants are by central differences: along all 138 directions in PBEsol, and along the soft and polar ones (15 in r²SCAN+rVV10 and 15 in the LDA) in the others, with PBEsol's between the rest. Optical permittivities and Born charges are by perturbation theory, which VASP doesn't have for meta-GGAs. So each permittivity that is labelled r²SCAN+rVV10 has that functional's structure and forces, but PBEsol's optical part and Born charges on that structure. For fields of 1 MV/cm, the atoms are relaxed at fixed strain under the field's forces on their zero-field Born charges, with the symmetry that the field leaves. Gaps are on a finer mesh through Γ. A hybrid's is for the r²SCAN+rVV10 structure, as PBEsol's gap there plus the hybrid's change from it on a coarse mesh. The dielectric-dependent hybrid is PBE0 with its share of exact exchange set to 1 over PBEsol's mean optical permittivity there.", "definitions": "Permittivities are relative and at fixed strain, for one domain with classical ions at 0 K, and have no part from moving walls, hopping defects or carriers. a, b and c are the conventional axes of the ideal rutile structure, as this cell deforms them. Where it shears them, values along a, b and c are along the three perpendicular directions that lie nearest to them. A mean is a third of the trace. A numerical range is for every force constant being 0.1 eV/Å² stiffer or softer, and a permittivity is given as over a value where a direction that carries a dipole is too flat to resolve. The permittivity between two fields is the change in electric displacement over the change in field, each applied to the relaxed cell. An axis's soft mode is the lowest transverse vibration that gives at least a tenth of the ions' permittivity along it, or else the one that gives most. Where several give about a tenth, a slight change in the forces can change which that is. Even with no strain, a film's plane can split equal vibrations, and so their share. A negative frequency is an imaginary one. A polar distortion is one that allows a polarisation which the ions on their ideal sites wouldn't, and may be only a dopant's off-centring. Shifts are from the nearest ideal sites, less the anions' mean shift. Their polarisation has no part from the electrons, and includes that of the atoms that move around a dopant or vacancy, which isn't ferroelectricity. Space groups hold within 0.012 Å, and coordinations are Hoppe's effective ones. A cell's framework is the bonds of the cations on Ti's sites, up to 1.3 times each one's mean length. The cell counts as its phase while it keeps most of the ideal framework's bonds, gains few others, and keeps roughly its shape, so it may be tilted, distorted, or rebuilt around a dopant.", "known_errors": ["Against measurements, where the first method is judged by marks that were set beforehand. In these checks alone, a cell with any polar distortion counts as having a 1/ε of 0, since none of the measured crystals is ferroelectric.", "1/ε of rutile, anatase, SnO₂ and GeO₂ at room temperature, in r²SCAN+rVV10, PBEsol and the LDA: 7 values are off by a mean 27%, 31% and 21%, or with signs −23%, −31% and −19% (mark 20%). That misses.", "1/ε of rutile, titanates and BaZrO₃ under 50 K, in r²SCAN+rVV10, PBEsol and the LDA: 6 values are off by a mean 32%, 49% and 31%, or with signs −27%, −49% and −2.7% (mark 20%). That misses.", "1/ε between undoped oxides or their axes, in r²SCAN+rVV10, PBEsol and the LDA: 20 changes are off by 23%, 24% and 26% of their mean size (mark 50%); the sign is right in 20, 20 and 20 of 20 (mark 80%). That passes. Scored again afterwards, with each polar cell's own permittivity: 20 changes are off by 24%, 26% and 26% of their mean size; the sign is right in 20, 19 and 20 of 20.", "1/ε with doping or alloying, in rutile, perovskites and MgO, where Al in rutile has only a sign, in r²SCAN+rVV10, PBEsol and the LDA: 7 changes are off by 132%, 122% and 136% of their mean size (mark 50%); the sign is right in 8, 5 and 7 of 10 (mark 80%). That misses. Scored again afterwards, with each polar cell's own permittivity: 7 changes are off by 62%, 72% and 63% of their mean size; the sign is right in 8, 6 and 7 of 10.", "Anatase's soft mode under strain, with no measurement on strained rutile, in r²SCAN+rVV10, PBEsol and the LDA: 3 changes are off by 113%, 121% and 62% of their mean size (mark 50%); the sign is right in 3, 3 and 3 of 3 (mark 100%). That misses.", "SrTiO₃'s permittivity between ±1 MV/cm at room temperature, from a fit that is probably extrapolated, and which of two directions in rutile a field lowers more, in r²SCAN+rVV10, PBEsol and the LDA: 1 value is off by 39%, 54% and 17%, or with signs 39%, 54% and 17% (mark 30%); the sign is right in 1, 1 and 1 of 1 (mark 100%). That misses.", "Undoped oxides' soft modes at room temperature, in r²SCAN+rVV10, PBEsol and the LDA: 11 values are off by a mean 17%, 27% and 15%, or with signs −14%, −27% and −9% (mark 15%). That misses.", "Lattice constants from rutile to RuO₂, IrO₂ and SnO₂, in r²SCAN+rVV10, PBEsol and the LDA: 6 changes are off by 10%, 17% and 16% of their mean size (mark 20%); the sign is right in 6, 6 and 6 of 6 (mark 100%). That passes.", "Undoped oxides' lattice constants at room temperature, in r²SCAN+rVV10, PBEsol and the LDA: 12 values are off by a mean 0.2%, 0.3% and 1.2%, or with signs −0.2%, −0.3% and −1.2% (mark 0.5%). That passes.", "Undoped oxides' optical permittivity, which for the first method is PBEsol's on its structure, in r²SCAN+rVV10, PBEsol and the LDA: 7 values are off by a mean 15%, 16% and 15%, or with signs 15%, 16% and 15% (mark 10%). That misses.", "Undoped oxides' gaps, mostly optical ones, in HSE06, the dielectric-dependent hybrid, r²SCAN+rVV10, PBEsol and the LDA: 18 values are off by a mean 8%, 6%, 29%, 42% and 40%, or with signs −2.6%, 3.0%, −29%, −42% and −40% (mark 10%); 11 changes are off by 38%, 20%, 38%, 48% and 43% of their mean size (mark 50%); the sign is right in 10, 11, 10, 9 and 10 of 11 (mark 80%). That passes.", "Undoped rutile TiO₂ is much too soft here. Its permittivity in r²SCAN+rVV10 is about 270 along a and 440 along c, against a measured 90 and 167 at room temperature, and 115 and 251 at 4 K (Samara and Peercy). So it probably turns polar too readily with strain or dopants. In PBEsol even the stress-free crystal distorts, by its vibration at (½, ½, ¼), which the real one doesn't.", "A ferroelectric cell's permittivity is that of one frozen domain. So a dopant or strain that makes it more polar can lower it here, and yet raise it at room temperature, by bringing the Curie point nearer. No such permittivity has a check against measurements.", "A finer k-mesh moved a soft mode's force constant by up to 0.1 eV/Å² in rutile, anatase and SrTiO₃, which is about 3% of a permittivity of 100, and 30% of one of 1,000. Equivalent axes can differ by as much. Four cases were repeated whole on finer meshes, which moved their gaps by under 1%.", "In the first 63 repeats in Quantum ESPRESSO, with other potentials, PBEsol's 1/ε differed by a median 3%. Soft crystals differed more: KTaO₃'s permittivity was about 330 here and 2,500 there, and BaO's 109 and 75.", "A doped cell is one arrangement, and not an average over them. So the arrangement, and the cell's shape, can decide the sign of a change, and of a trend with the share.", "The learned potential slightly favours polar forms. Of the first 135 cells that were searched again from another seed, two ended lower, by 1 and 4 meV per formula unit. "], "doubts": ["Some of these results are doubtful; see the notes after them."], "static_permittivity_normal_to_the_film": {"r²SCAN+rVV10": 63.8, "PBEsol": 62.8, "LDA": 61.3}, "static_permittivity_along_a_b_c": {"r²SCAN+rVV10": [64.3, 64.3, 78.1], "PBEsol": [65.2, 65.2, 81.6], "LDA": [65.5, 65.5, 81.4]}, "mean_static_permittivity": {"r²SCAN+rVV10": 68.9, "PBEsol": 70.7, "LDA": 70.8}, "principal_static_permittivities": {"r²SCAN+rVV10": [63.1, 64.8, 78.8], "PBEsol": [62.8, 67.7, 81.6], "LDA": [61.0, 69.7, 81.7]}, "optical_permittivity_along_a_b_c": {"PBEsol on the r²SCAN+rVV10 structure": [6.36, 6.36, 7.1], "PBEsol": [6.28, 6.28, 6.99], "LDA": [6.41, 6.41, 7.18]}, "normal to the film": {"static_permittivity's_numerical_range": {"r²SCAN+rVV10": [61.9, 65.9], "PBEsol": [60.9, 64.9], "LDA": [59.5, 63.3]}, "permittivity_between_fields_of_±1_MV_per_cm": {"r²SCAN+rVV10": 63.9, "PBEsol": 63.0, "LDA": 61.5}, "polarisation_gained_in_each_field_uC_per_cm2": {"r²SCAN+rVV10": [5.43, 5.7], "PBEsol": [5.36, 5.62], "LDA": [5.23, 5.49]}, "energy_stored_in_each_field_J_per_cm3": {"r²SCAN+rVV10": [2.69, 2.88], "PBEsol": [2.67, 2.82], "LDA": [2.59, 2.76]}}, "soft_mode_along_a_b_c_per_cm": {"r²SCAN+rVV10": [101, 101, 103], "PBEsol": [99, 99, 94], "LDA": [98, 98, 102]}, "its_share_of_the_ions'_permittivity": {"r²SCAN+rVV10": [0.13, 0.13, 0.2], "PBEsol": [0.11, 0.11, 0.19], "LDA": [0.1, 0.1, 0.13]}, "the_cell's_lowest_and_highest_optical_vibration_per_cm": {"PBEsol": [57, 872]}, "gap_eV": {"r²SCAN+rVV10": 2.47, "PBEsol": 2.11, "LDA": 2.04, "HSE06": 3.66, "dielectric-dependent hybrid": 3.47}, "dielectric-dependent_hybrid's_share_of_exact_exchange": 0.151, "space_group": {"r²SCAN+rVV10": "Cm, with a polar distortion", "PBEsol": "Cm, with a polar distortion", "LDA": "Cm, with a polar distortion"}, "a_b_c_A": {"r²SCAN+rVV10": [4.478, 4.478, 3.106], "PBEsol": [4.486, 4.486, 3.094], "LDA": [4.443, 4.443, 3.077]}, "angles_deg": {"r²SCAN+rVV10": [90.0, 90.0, 88.6], "PBEsol": [90.0, 90.0, 88.4], "LDA": [90.0, 90.0, 88.6]}, "volume_per_formula_unit_A3": {"r²SCAN+rVV10": 31.13, "PBEsol": 31.12, "LDA": 30.36}, "mean_polar_shift_of_Ti_along_a_b_c_A": {"r²SCAN+rVV10": [0.042, 0.042, 0.103], "PBEsol": [0.044, 0.044, 0.115], "LDA": [0.041, 0.041, 0.099]}, "polarisation_of_the_ions'_shifts_by_formal_charges_uC_per_cm2": {"r²SCAN+rVV10": 21.1, "PBEsol": 23.2, "LDA": 20.8}, "as_a_film": {"normal_along_a_b_c": [0.71, 0.71, 0.0], "electrode's_a_c_A": {"r²SCAN+rVV10": [4.466, 3.106], "PBEsol": [4.466, 3.094], "LDA": [4.43, 3.077]}, "strain_of_a_c_that_sets_the_plane_percent": {"r²SCAN+rVV10": [-2.24, 5.62], "PBEsol": [-2.48, 5.49], "LDA": [-2.33, 5.67]}, "mean_stress_in_the_plane_GPa": {"r²SCAN+rVV10": 6.2, "PBEsol": 5.0, "LDA": 6.3}, "energy_over_the_stress-free_cell_meV_per_formula_unit": {"r²SCAN+rVV10": 92.1, "PBEsol": 81.6, "LDA": 92.2}}, "what_explains_them_in_r²SCAN+rVV10": {"by_element": {"Al": {"mean_bond_A": 1.915, "shortest_bond_A": 1.871, "coordination": 5.9, "largest_shift_A": 0.06, "mean_PBEsol_born_charge_along_a_b_c_e": [3.99, 3.99, 3.52]}, "Ti": {"mean_bond_A": 1.935, "shortest_bond_A": 1.754, "coordination": 5.2, "largest_shift_A": 0.46, "mean_PBEsol_born_charge_along_a_b_c_e": [5.58, 5.58, 6.38]}, "O": {"largest_shift_A": 0.21, "mean_PBEsol_born_charge_along_a_b_c_e": [-2.78, -2.78, -3.11]}}, "framework's_bonds": {"ideal": 93, "lost": 0, "new": 0}, "cations_on_the_sites_beside_each_anion_vacancy": ["Ti Ti Ti"], "valence_edge": {"over_the_mean_potential_at_the_oxygen_cores_eV": 122.71, "elements'_shares": {"O": 0.99}}, "conduction_edge": {"over_the_mean_potential_at_the_oxygen_cores_eV": 125.18, "elements'_shares": {"Ti": 0.93, "O": 0.06}}}, "changes": {"from": "rutile TiO₂ with 2 Al for Ti and 1 O vacancy in 16 formula units, in the lowest arrangement found, as a (110) film at 0% biaxial strain", "1000 over the static permittivity normal to the film": {"r²SCAN+rVV10": 7.9, "PBEsol": 9.6, "LDA": 6.5, "methods_agree_on_the_sign": "yes"}, "1000 over the mean static permittivity": {"r²SCAN+rVV10": 11.8, "PBEsol": 8.3, "LDA": 9.1, "methods_agree_on_the_sign": "yes"}, "the permittivity between fields of ±1 MV/cm normal to the film": {"r²SCAN+rVV10": -38.1, "PBEsol": -63.0, "LDA": -26.6, "methods_agree_on_the_sign": "yes"}, "the gap, in eV": {"r²SCAN+rVV10": 0.16, "PBEsol": 0.1, "LDA": 0.11, "HSE06": 0.15, "dielectric-dependent hybrid": 0.17, "methods_agree_on_the_sign": "yes"}}, "r²SCAN+rVV10_structure": {"cell_A": [[4.531, 4.531, 6.211], [4.531, 4.531, -6.213], [-4.424, 4.424, -6.212]], "fractional_positions": {"Al": "0.1218 0.3691 0.0000; 0.3641 0.1263 0.0000", "Ti": "0.0056 0.0085 0.0000; 0.1329 0.8631 0.4953; 0.0133 0.4799 0.5110; 0.3812 0.6120 0.4963; 0.2567 0.2357 0.4973; 0.6376 0.3584 0.5047; 0.5023 0.9909 0.4890; 0.8849 0.1083 0.5037; 0.2704 0.7613 0.0000; 0.6330 0.9257 0.0000; 0.4742 0.4776 0.0000; 0.9191 0.6383 0.0000; 0.7585 0.2734 0.0000; 0.7594 0.7330 0.5027", "O": "0.0935 0.0968 0.5000; 0.2200 0.2752 0.7010; 0.4689 0.0202 0.7053; 0.0147 0.4757 0.2955; 0.1147 0.5921 0.0000; 0.2722 0.2229 0.3009; 0.1461 0.1519 0.0000; 0.3364 0.3416 0.0000; 0.5865 0.1208 0.0000; 0.0235 0.9678 0.8071; 0.2893 0.7254 0.8072; 0.1483 0.6503 0.5014; 0.3386 0.8522 0.4896; 0.5271 0.4874 0.8065; 0.2164 0.7749 0.1929; 0.3965 0.4006 0.5001; 0.5935 0.5968 0.5000; 0.7695 0.2223 0.8073; 0.4821 0.5326 0.1928; 0.6469 0.1517 0.4986; 0.8490 0.3419 0.5104; 0.7207 0.2939 0.1935; 0.9622 0.0296 0.1927; 0.7192 0.7712 0.7045; 0.9713 0.5238 0.6991; 0.5190 0.9762 0.2990; 0.3997 0.9149 0.0000; 0.7636 0.7255 0.2947; 0.8367 0.8433 0.0000; 0.9099 0.4060 0.0000; 0.8965 0.9006 0.4999"}}, "notes_on_the_results": {"doubts": ["The dopants have one of several orientations to the film, the same at every strain. In the stress-free cell, PBEsol's permittivity is 160 normal to this plane, and 71.0 to 160 over the planes that are equivalent without dopants or distortions.", "In r²SCAN+rVV10, PBEsol and the LDA the cell is polar, so its permittivity may be a frozen ferroelectric's, and far from that at room temperature."]}, "run_times": ["a search with the learned potential PET-MAD, 3 runs (12 to 47 atoms): 31 to 302 s each on 16 vCPUs (AMD EPYC).", "a search with the learned potential PET-MAD (47 atoms): 489 s on 32 vCPUs (AMD EPYC).", "PBEsol relaxation in VASP, 8 runs (47 atoms): 425 to 1,021 s each on 32 vCPUs (AMD EPYC, Intel Xeon).", "PBEsol forces on displaced atoms in VASP, 26 runs (47 atoms): 895 to 2,629 s each on 32 vCPUs (AMD EPYC, Intel Xeon).", "PBEsol relaxation in VASP (12 atoms): 276 s on 16 vCPUs (AMD EPYC).", "r²SCAN+rVV10 relaxation in VASP, 3 runs (47 atoms): 1,403 to 1,825 s each on 32 vCPUs (AMD EPYC).", "PBEsol permittivity and Born charges by perturbation theory in VASP, 3 runs (47 atoms): 2,313 to 4,740 s each on 32 vCPUs (AMD EPYC).", "r²SCAN+rVV10 forces on displaced atoms in VASP, 11 runs (47 atoms): 873 to 1,734 s each on 32 vCPUs (AMD EPYC, Intel Xeon).", "r²SCAN+rVV10 relaxation in VASP (12 atoms): 988 s on 16 vCPUs (AMD EPYC).", "r²SCAN+rVV10 relaxation under constant forces in VASP, 2 runs (47 atoms): 1,658 to 2,250 s each on 32 vCPUs (AMD EPYC, Intel Xeon).", "r²SCAN+rVV10 levels on a fine mesh in VASP (47 atoms): 1,143 s on 32 vCPUs (Intel Xeon).", "PBEsol relaxation under constant forces in VASP, 2 runs (47 atoms): 549 to 636 s each on 32 vCPUs (AMD EPYC).", "PBEsol levels on a fine mesh in VASP, 3 runs (47 atoms): 510 to 797 s each on 32 vCPUs (AMD EPYC).", "LDA relaxation in VASP, 2 runs (47 atoms): 565 to 993 s each on 32 vCPUs (AMD EPYC).", "LDA forces on displaced atoms in VASP, 5 runs (47 atoms): 435 to 1,407 s each on 32 vCPUs (AMD EPYC).", "LDA relaxation in VASP (12 atoms): 507 s on 16 vCPUs (AMD EPYC).", "LDA permittivity and Born charges by perturbation theory in VASP (47 atoms): 2,089 s on 32 vCPUs (AMD EPYC).", "LDA relaxation under constant forces in VASP, 2 runs (47 atoms): 480 to 603 s each on 32 vCPUs (AMD EPYC).", "LDA levels on a fine mesh in VASP (47 atoms): 809 s on 32 vCPUs (AMD EPYC).", "HSE06 single point in VASP, 2 runs (47 atoms): 1,633 to 2,013 s each on 32 vCPUs (AMD EPYC).", "dielectric-dependent hybrid single point in VASP (47 atoms): 1,316 s on 32 vCPUs (AMD EPYC)."]}